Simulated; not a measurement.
{"formula": "Mn3Pd3Pt2", "space_group": "Cmmm", "property": "relaxed structure and formation energy", "method": {"name": "r²SCAN", "program": "our DFT code", "known_error": "On magnetic metals in our tests, it missed measured formation enthalpies by 0.08 eV per atom and volumes by 2% on average. Its competing phases and elements may have used any of our builds. Put on one zero, their energies agreed within 0.13 meV per atom in nine of ten, but about one magnetic run in fifty ended in another state."}, "notes": ["A learned potential took the relaxation's first steps, and DFT finished it. No distortion of lower symmetry was looked for, except any that an order of spins or orbitals brings, so the crystal may be unstable against one.", "The values with spin–orbit coupling rest on a further run, with no atom moved and the spins started along c. All the others leave it out. In our tests on six compounds, our DFT code and VASP differed by 0.01 eV per atom on average in the coupling's effect on the formation energy.", "The hull is built from a list of measured and predicted phases of these elements, in the same method. Most of those were relaxed by a learned potential and then loosely by DFT, which in a few left the potential's cell as it was.", "In our tests the cohesive energies of 22 transition metals missed by 0.4 eV per atom on average, and a compound carries its elements' errors in proportion.", "The states at the Fermi level are averaged over about 0.1 eV.", "A label such as Mn1 counts that element's sites, in the structure's order.", "The formation energy is relative to antiferromagnetic δ-Mn (lower in r²SCAN than its usual form), fcc Pd (ferromagnetic in r²SCAN, unlike the real metal; the moments lower that metal by about 10 meV per Pd atom) and fcc Pt.", "Our list of phases has no other structure of this formula, so none was compared.", "r²SCAN can give a metal moments that are too large, or that the real one lacks, and can choose the wrong order.", "r²SCAN's large moments on Mn made several metals' volumes over 5% too large in our tests."], "values": {"formation_energy_eV_per_atom": -0.556, "energy_above_hull_meV_per_atom": 6, "cohesive_energy_eV_per_atom": 4.72, "band_gap_eV": 0.0, "states_at_fermi_level_per_eV_per_atom": 0.43, "unenhanced_sommerfeld_coefficient_mJ_per_K2_per_mol_of_atoms": 1.01, "density_g_per_cm3": 12.26, "volume_Å3_per_atom": 14.8, "magnetic_order": "ferrimagnetic", "kind_of_order_is_decided_in_this_method": true, "net_moment_μB_per_formula_unit": 4.25, "formation_energy_with_spin_orbit_eV_per_atom": -0.542, "band_gap_with_spin_orbit_eV": 0.0, "states_at_fermi_level_with_spin_orbit_per_eV_per_atom": 0.43, "dimensions_of_bonding": 3, "is_polar": false, "nearest_neighbours_Å": {"Mn–Pt": 2.66, "Mn–Pd": 2.72}, "neighbours": {"Mn1": "4 Pt at 2.66 Å, 4 Pd at 2.73 Å and 4 Mn at 2.88 Å [cuboctahedron]", "Mn2": "6 Pd (2 at 2.72 and 4 at 2.74 Å), 4 Pt (2 at 2.73 and 2 at 2.74 Å) and 2 Mn at 2.88 Å [cuboctahedron]", "Pd1": "4 Mn at 2.72 Å, 4 Pd at 2.73 Å and 4 Pt at 2.82 Å [cuboctahedron]", "Pd2": "6 Mn (2 at 2.73 and 4 at 2.74 Å), 2 Pd at 2.73 Å and 4 Pt at 2.80 Å [cuboctahedron]", "Pt": "6 Mn (2 at 2.66, 2 at 2.73 and 2 at 2.74 Å) and 6 Pd (4 at 2.80 and 2 at 2.82 Å) [cuboctahedron]"}, "shortest_distances_of_other_pairs_Å": {"Pt–Pt": 3.54}, "lowest_mixture_of_other_formulas": [{"formula": "MnPd3", "space_group": "I4/mmm", "share_of_atoms": 0.5, "formation_energy_eV_per_atom": -0.364, "structure_is_from": "the Materials Project"}, {"formula": "MnPt", "space_group": "P4/mmm", "share_of_atoms": 0.5, "formation_energy_eV_per_atom": -0.76, "structure_is_from": "the Materials Project"}], "energy_above_that_mixture_meV_per_atom": 6}, "structure": {"cell": {"a": 7.539, "b": 7.908, "c": 3.972}, "sites": [["Mn", "2a", 0, 0, 0], ["Mn", "4j", 0, 0.2642, 0.5], ["Pd", "2b", 0.5, 0, 0], ["Pd", "4e", 0.25, 0.25, 0], ["Pt", "4h", 0.2346, 0, 0.5]], "relaxed_in": "r²SCAN", "before_relaxation": {"source": "a calculated one from the Open Quantum Materials Database", "space_group": "Cmmm", "cell": {"a": 7.29, "b": 8.116, "c": 4.08}, "sites": [["Mn", "2a", 0, 0, 0], ["Mn", "4j", 0, 0.2734, 0.5], ["Pd", "2b", 0.5, 0, 0], ["Pd", "4e", 0.25, 0.25, 0], ["Pt", "4h", 0.2242, 0, 0.5]]}}, "run_times": {"relaxation_and_ground_state": ["The learned potential PET-OMat, first guess at the structure, which DFT may not use (8 atoms): 10 s on 4 vCPUs (AMD EPYC).", "Our DFT code, r²SCAN single point, 10 runs (8 atoms, spin-polarised): from 13 s (90 k-points) to 31 s (360 k-points, light settings) on 4 vCPUs (AMD EPYC), summing to 3.7 min.", "Our DFT code, r²SCAN single point, 15 runs (spin-polarised): from 13 s (16 atoms, 180 k-points, light settings) to 35 s (16 atoms, 216 k-points, light settings) on 16 vCPUs (AMD EPYC), summing to 4.8 min.", "Our DFT code, r²SCAN relaxation, 4 runs (spin-polarised): from 11 s (8 atoms, 300 k-points, 5 steps) to 33 s (16 atoms, 150 k-points, 5 steps) on 16 vCPUs (AMD EPYC), summing to 80 s.", "Our DFT code, r²SCAN single point with band energies (8 atoms, 800 k-points, bands at 283 k-points, spin-polarised): 20 s on 16 vCPUs (AMD EPYC).", "Our DFT code, r²SCAN single point with density of states (8 atoms, 192 k-points, 1,536-point k-mesh for the density of states, spin-polarised): 20 s on 16 vCPUs (AMD EPYC).", "Our DFT code, r²SCAN+SOC single point with density of states (8 atoms, 192 k-points, 1,536-point k-mesh for the density of states): 43 s on 16 vCPUs (AMD EPYC).", "Together these used 2.2 vCPU-hours."]}}